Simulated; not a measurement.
{"fragment": "NH", "formula": "HN", "covered_by": "NH*, 8 in the cell, or 7.1 a nm²", "face": "Mo(110)", "about": "Part of a network of reactions for the thermal atomic layer deposition of Mo on itself. The slab was cut from the crystal at rev-vdW-DF2's lattice (a = 3.149 Å), and is 6.7 Å thick, with its lowest 50% of atoms held. In rev-vdW-DF2's tests of this slab with Cl, CO and an adatom, a finer k-mesh than the energies' moved an energy of adsorption by up to 0.03 eV (1.5%), a wider cell (where the site was the same) by 0.02 eV (0.8%), and more held layers by 0.02 eV (0.9%), where the percentages are of those energies' mean size. ", "method": "Plane-wave PAW DFT in our DFT code. rev-vdW-DF2 made the structures and vibrations, from starts that learned potentials proposed, and r²SCAN+rVV10, optB88-vdW and RPBE are single points on those structures. optB88-vdW is close kin to rev-vdW-DF2, so their agreement shows little. RPBE has no dispersion, so it binds large fragments too weakly, to the slab and to each other. A star marks what is adsorbed. Energies are electronic, with no zero-point energy unless they say so. PET-MAD ran with D3 dispersion. The slab is Mo64, with its lowest 32 atoms held, in a cell of 1.12 nm² by 22.5 Å, with a dipole correction. Its k-mesh is 2×2 shifted for structures and 3×3 for energies, which are extrapolated from a Gaussian smearing of 0.2 eV. Each energy had a search for lower electronic states. rev-vdW-DF2's also tested for a magnet, and the other methods have spin only where it found one. In a bond or a structure the slab's atoms are marked (s) and the layer's (l), and z is from the slab's highest atom under the layer alone. Atoms count as bonded within 1.22 times the sum of their covalent radii plus 0.1 Å, and hollows of different stacking aren't told apart. Wavenumbers are with the slab held still, so by the reduced mass the stretch of a bond to one of its atoms is too low, by up to about half where that atom is much the lighter. The layer is held still too, so the stretch of a heavy atom's bond to one of its light atoms can be several times too low. The layer's copies are spectators, and whatever the equation names is added to them. Every structure has that same count, which stay whole on the slab but are arranged anew, and its energy is taken against the layer alone, as its own search arranged it, which needn't be the lowest way. What is added can squeeze the spectators into the rest of a small cell, which can cost more than on a wide face at this coverage. Only a metal atom that is added, bare or in a complex, may bond to spectators, and not if one of its ligands is their like. Any other bond to one counts as another species, and so as another step. Whether such a layer would form, or last at a process's temperature, isn't tested here.", "the_layer_alone_in_rev-vdW-DF2": {"copies_by_their_bonds": {"N to 3 Mo": 6, "N to 4 Mo": 2}}, "known_errors": ["Against 9 binding energies of H, O and small molecules on Ru, Rh and Ir, derived from measurements, the mean absolute error was 0.33 eV (29% of the mean size) in rev-vdW-DF2, 0.49 (43%) in r²SCAN+rVV10, 0.33 (29%) in optB88-vdW and 0.29 (25%) in RPBE. In rev-vdW-DF2, all of them were too strong. RPBE's error is mostly that of NH₃ and two alkanes, which it binds too weakly or not at all. In rev-vdW-DF2, 7 differences between them of over 0.2 eV (0.61 on average) were 25% off, and 100% had the right sign. So rev-vdW-DF2 missed our pass mark (0.2 eV and 25%, with differences under 50% off and 85% right in sign). Trends between faces are barely tested. No measured case had a halogen, a precursor or a large ligand, or was on Mo or a compound.", "That check is of clean faces. Among spectators only two values were checked, water's binding among O on Ru and CO's barrier to burning among O on Rh (with 0.44 of a layer, against the measured 0.5), and the mean absolute error was 0.18 eV (20% of the mean size) in rev-vdW-DF2, 0.33 (37%) in r²SCAN+rVV10, 0.18 (21%) in optB88-vdW and 0.27 (30%) in RPBE. These are too few for a pass.", "A lower arrangement may exist. A fragment that is no step's reactant has seldom had such a start.", "Of 161 random states and tops on covered faces, a search twice as long from another seed found one lower by over 0.1 eV for 29 (18%), by 1.12 eV at most, and only a higher one for 25. It found one for 1 of the 2 that had none.", "In 14 random cases with no spin in the narrower cells, VASP's r²SCAN+rVV10 gave the saddles' heights over their two ends within 0.008 eV of this program's on average (1.0% of their mean size), and 0.04 eV at worst."], "search": "The learned potential PET-MAD relaxed 56 starts, and then 32 changes to the lowest. Some were set aside, as a spectator broke up (2 starts). Another learned potential relaxed the lowest again. DFT relaxed 5 of the proposed structures.", "reaction": "NH3(g) → NH* + H2(g)", "its_energy_eV": {"covered": {"rev-vdW-DF2": -1.02, "r²SCAN+rVV10": -1.04, "optB88-vdW": -1.04, "RPBE": -0.5, "range": "0.54 eV, 60% of their mean size (0.02 eV without RPBE)", "signs": "agree"}, "clean": {"rev-vdW-DF2": -1.45, "r²SCAN+rVV10": -1.52, "optB88-vdW": -1.49, "RPBE": -0.97}}, "rise_from_the_clean_face_eV": {"rev-vdW-DF2": 0.43, "r²SCAN+rVV10": 0.47, "optB88-vdW": 0.44, "RPBE": 0.47, "range": "0.04 eV, 9% of their mean size (0.04 eV without RPBE)", "signs": "agree"}, "in_rev-vdW-DF2": {"bonded": "N to 3 Mo", "bonded_on_the_clean_face": "N to 3 Mo", "bonds_to_the_slab_Å": {"N1–Mo(s)": [2.08, 2.09, 2.15]}, "own_bonds_Å": {"N1–H2": 1.03}, "bader_charge_e": -0.93, "bader_charges_e": {"N1": -1.27, "H2": 0.34}, "work_function_eV": {"the_layer_alone": 3.26, "with_it": 3.15}, "wavenumbers_cm-1": "341 389 535 693 702 3345", "to_the_nearest_spectators_Å": ["N1–N(l) 2.91", "N1–N(l) 3.14", "N1–N(l) 3.35"], "structure_Å": "N1 0.00 0.00 1.13; H2 -0.04 0.04 2.16; Mo(s) -1.37 -0.89 -0.15; Mo(s) 1.44 -0.89 -0.09; Mo(s) 0.35 1.79 0.00; N(l) 2.90 -0.13 1.19; N(l) 1.84 2.54 1.27; N(l) -1.50 3.00 1.09"}, "run_times": ["a search for a fragment's layers with the learned potential PET-MAD (100 atoms): 1,037 s on 16 vCPUs (AMD EPYC).", "anneals by molecular dynamics, and relaxations with a learned potential, and not DFT (80 atoms): 88 s on one shared H100.", "relaxations with a learned potential, and not DFT, 2 runs (80 to 82 atoms): 1 s each on one shared H100.", "rev-vdW-DF2 relaxation of a slab in our DFT code, 10 runs (80 to 82 atoms): 45 to 157 s each on 16 vCPUs (AMD EPYC).", "rev-vdW-DF2 single point on a slab in our DFT code, with a search for lower electronic states, 3 runs (80 to 82 atoms): 21 to 280 s each on 16 vCPUs (AMD EPYC).", "a search for a fragment's poses with the learned potential PET-MAD (66 atoms): 68 s on 16 vCPUs (AMD EPYC).", "a search for a fragment's poses among spectators with the learned potential PET-MAD (82 atoms): 128 s on 16 vCPUs (AMD EPYC).", "r²SCAN+rVV10 single point on a slab in our DFT code, with a search for lower electronic states, 2 runs (80 to 82 atoms): 145 to 154 s each on 16 vCPUs (AMD EPYC).", "optB88-vdW single point on a slab in our DFT code, with a search for lower electronic states, 2 runs (80 to 82 atoms): 37 to 39 s each on 16 vCPUs (AMD EPYC).", "RPBE single point on a slab in our DFT code, with a search for lower electronic states, 2 runs (80 to 82 atoms): 36 to 37 s each on 16 vCPUs (AMD EPYC).", "rev-vdW-DF2 force constants of an adsorbate by finite differences in our DFT code (82 atoms): 150 s on 16 vCPUs (AMD EPYC)."]}